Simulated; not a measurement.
{"formula": "ScRuAl3", "space_group": "Pm-3m", "property": "plasma frequency and Fermi velocity", "method": {"name": "r²SCAN", "program": "The DFT code and BoltzTraP2 26.3.1", "known_error": "In our tests on 28 metals, its plasma frequencies missed the measured ones by 13% in the median and were mostly too high, most of all in the magnets Fe and FeSn, at 1.7 and 2.6 times the measured."}, "notes": ["BoltzTraP2 interpolated the bands from 110 irreducible k-points. The sums over the Fermi surface are at 300 K, without spin–orbit coupling. The plasma frequency is Drude's, unscreened. All electrons are taken to have one mean free path λ, which isn't calculated. Correlations that make electrons heavier are left out."], "structure": {"cell": {"a": 6.231}, "sites": [["Sc", "3c", 0, 0.5, 0.5], ["Ru", "3d", 0.5, 0, 0], ["Al", "1b", 0.5, 0.5, 0.5], ["Al", "8g", 0.218, 0.218, 0.218]], "relaxed_in": "r²SCAN", "starting_structure": "a calculated one from the Alexandria database"}, "values": {"plasma_frequency_eV": 3.7, "rms_fermi_velocity_1e5_m_per_s": 5.4, "resistivity_times_mean_free_path_1e-16_ohm_m2": 19.8}, "ground_state": {"method": "r²SCAN", "program": "dft", "energy_above_hull_meV_per_atom": 6, "magnetic_order": "none"}, "notes_on_the_results": {"notes": ["On their own k-mesh, these sums have 0.29 states per eV and atom at the Fermi level."]}, "run_times": {"this_property": ["r²SCAN single point with band energies, 2 runs (15 atoms, 256 k-points): 14 s (bands at 44 k-points) and 17 s (bands at 28 k-points) on 4 vCPUs (AMD EPYC).", "r²SCAN single point with band energies, 3 runs (15 atoms, 256 k-points): from 8 s (bands at 110 k-points) to 16 s (bands at 320 k-points) on 16 vCPUs (AMD EPYC), summing to 39 s.", "BoltzTraP2, band interpolation and Boltzmann transport, 3 runs (15 atoms, 4 bands): from 3 s (28 irreducible k-points) to 3 s (110 irreducible k-points) on 4 vCPUs (Intel Xeon), summing to 9 s.", "Together these used 13 vCPU-minutes."]}}